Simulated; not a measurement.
{"formula": "SrAl2Se2S2", "space_group": "Cccm", "property": "relaxed structure and formation energy", "method": {"name": "r²SCAN+rVV10", "program": "dft", "known_error": "On compounds with a large volume per atom in our tests, it missed measured formation enthalpies by 0.06 eV per atom and volumes by 1.7% on average. Its competing phases and elements may have used any of our builds. Put on one zero, their energies agreed within 0.13 meV per atom in nine of ten, but about one magnetic run in fifty ended in another state."}, "notes": ["A learned potential took the relaxation's first steps, and DFT finished it. No distortion of lower symmetry was looked for, except any that an order of spins or orbitals brings, so the crystal may be unstable against one.", "The hull is built from a list of measured and predicted phases of these elements, in the same method. Most of those were relaxed by a learned potential and then loosely by DFT, which in a few left the potential's cell as it was.", "Our list of phases has no other structure of this formula, so none was compared.", "The gap in r²SCAN+rVV10 is typically 20 to 30% too narrow, by our tests."], "structure": {"cell": {"a": 6.079, "b": 10.658, "c": 10.779}, "sites": [["Sr", "4a", 0, 0, 0.25], ["Al", "8l", 0.0076, 0.2616, 0], ["Se", "8k", 0.25, 0.25, 0.3322], ["S", "8l", 0.231, 0.0893, 0]], "relaxed_in": "r²SCAN+rVV10", "before_relaxation": {"source": "a calculated one, made by putting other elements into a structure from the Materials Project or the Crystallography Open Database and relaxing it with the learned potential PET-OMat", "space_group": "Cccm", "cell": {"a": 6.132, "b": 10.879, "c": 10.928}, "sites": [["Sr", "4a", 0, 0, 0.25], ["Al", "8l", 0.0084, 0.2617, 0], ["Se", "8k", 0.25, 0.25, 0.3329], ["S", "8l", 0.2293, 0.0915, 0]]}}, "values": {"formation_energy_eV_per_atom": -1.576, "energy_above_hull_meV_per_atom": 11, "cohesive_energy_eV_per_atom": 4.57, "band_gap_eV": 3.85, "gap_is_direct": false, "least_direct_gap_eV": 3.9, "density_g_per_cm3": 3.46, "volume_Å3_per_atom": 24.94, "magnetic_order": "none", "dimensions_of_bonding": 3, "is_polar": false, "nearest_neighbours_Å": {"Al–S": 2.25, "Al–Se": 2.4, "Sr–S": 3.18}, "neighbours": {"Sr": "4 S at 3.18 Å and 4 Se at 3.19 Å", "Al": "2 S at 2.25 and 2.28 Å and 2 Se at 2.40 Å [AlS₂Se₂ tetrahedron, angles 98 to 120°]", "Se": "2 Al at 2.40 Å (82° apart) and 2 Sr at 3.19 Å", "S": "2 Al at 2.25 and 2.28 Å (81° apart) and 2 Sr at 3.18 Å"}, "shortest_distances_of_other_pairs_Å": {"Al–Al": 2.96, "Sr–Al": 3.88}, "lowest_mixture_of_other_formulas": [{"formula": "SrAl2S4", "space_group": "Fddd", "share_of_atoms": 0.5, "formation_energy_eV_per_atom": -1.706, "structure_is_from": "the Materials Project"}, {"formula": "SrAl2Se4", "space_group": "Cccm", "share_of_atoms": 0.5, "formation_energy_eV_per_atom": -1.468, "structure_is_from": "the Materials Project"}], "energy_above_that_mixture_meV_per_atom": 11}, "notes_on_the_results": {"notes": ["Through its 4 Se and 4 S, Sr shares edges with 2 Sr and 4 Al, and corners with 4 Sr and 8 Al. Through its 2 Se and 2 S, Al shares edges with 2 Sr and 2 Al, and corners with 4 Sr.", "The formation energy is relative to fcc Sr (ferromagnetic in r²SCAN+rVV10, unlike the real metal; the moments lower that metal by about 8 meV per Sr atom), fcc Al, trigonal Se and orthorhombic S₈.", "No moments survive from a start with parallel spins.", "The band gap is indirect, from a point near k = (0, 0.47, 0) to Γ. At their nearest, the two edges' k-points lie 0.28 Å⁻¹ apart. The least direct gap lies at Γ. Here k is in the reciprocal axes of the conventional cell."]}, "run_times": {"relaxation_and_ground_state": ["The learned potential PET-MAD, first guess at the structure, which DFT may not use (14 atoms): 15 s on 4 vCPUs (AMD EPYC).", "r²SCAN+rVV10 single point, 2 runs (14 atoms): 15 s (32 k-points, spin-polarised) and 24 s (108 k-points) on 4 vCPUs (AMD EPYC).", "r²SCAN+rVV10 relaxation (14 atoms, 32 k-points, 6 steps): 9 s on 16 vCPUs (AMD EPYC).", "r²SCAN+rVV10 single point with band energies (14 atoms, 32 k-points, bands at 57 k-points): 11 s on 16 vCPUs (AMD EPYC).", "r²SCAN+rVV10 single point with band energies, 2 runs (14 atoms, 32 k-points): 14 s (bands at 11 k-points) and 17 s (bands at 7 k-points) on 4 vCPUs (AMD EPYC).", "Together these used 11 vCPU-minutes."]}}